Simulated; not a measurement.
{"formula": "Rb5PtO2Se", "space_group": "P4/mmm", "property": "relaxed structure and formation energy", "method": {"name": "r²SCAN+rVV10", "program": "dft"}, "notes": ["A learned potential took the relaxation's first steps, and DFT finished it. No distortion of lower symmetry was looked for, except any that an order of spins or orbitals brings, so the crystal may be unstable against one.", "The values with spin–orbit coupling rest on a further run, with no atom moved and the spins started along c. All the others leave it out.", "The hull is built from a list of measured and predicted phases of these elements, in the same method. Most of those were relaxed by a learned potential and then loosely by DFT, which in a few left the potential's cell as it was.", "In our tests the cohesive energies of 22 transition metals missed by 0.4 eV per atom on average, and a compound carries its elements' errors in proportion.", "A label such as Rb1 counts that element's sites, in the structure's order.", "The formation energy is relative to bcc Rb, fcc Pt, O₂ molecules and trigonal Se.", "Our list of phases has no other structure of this formula, so none was compared.", "Its gap is called direct or indirect in the zone of the magnetic cell, which is twice as large as the crystal's primitive cell and folds its bands.", "Without a U, the gap in r²SCAN+rVV10 of a compound with moments on an open d shell can be several times too narrow.", "The magnetic orders were compared without spin–orbit coupling, which is strong on Pt, and can change which is lowest.", "r²SCAN+rVV10 can choose the wrong magnetic order, or give one to a crystal that really has none."], "caution": "Some of these results are doubtful; see the notes after them.", "values": {"formation_energy_eV_per_atom": -1.151, "energy_above_hull_meV_per_atom": 0, "cohesive_energy_eV_per_atom": 3.23, "band_gap_eV": 0.29, "gap_is_direct": false, "least_direct_gap_eV": 0.33, "density_g_per_cm3": 4.32, "volume_Å3_per_atom": 31.32, "magnetic_order": "antiferromagnetic", "kind_of_order_is_decided_in_this_method": true, "net_moment_μB_per_formula_unit": 0.0, "formation_energy_with_spin_orbit_eV_per_atom": -1.152, "band_gap_with_spin_orbit_eV": 0.3, "dimensions_of_bonding": 3, "is_polar": false, "nearest_neighbours_Å": {"Pt–O": 1.93, "Rb–O": 2.69, "Rb–Se": 3.67}, "neighbours": {"Rb1": "2 O at 2.69 Å (180° apart), 8 Rb at 3.67 Å and 4 Se at 3.91 Å [RbO₂Se₄ octahedron, uneven bonds]", "Rb2": "2 O at 2.78 Å (169° apart), 2 Pt at 3.53 Å, 2 Rb at 3.67 Å and 2 Se at 3.67 Å", "Pt": "2 O at 1.93 Å (180° apart)", "O": "1 Pt at 1.93 Å and 5 Rb (1 at 2.69 and 4 at 2.78 Å) [OPtRb₅ octahedron, angles 84 to 96°]", "Se": "12 Rb (8 at 3.67 and 4 at 3.91 Å) [SeRb₁₂ cuboctahedron]"}, "lowest_mixture_of_other_formulas": [{"formula": "Rb6OSe2", "space_group": "P-3m1", "share_of_atoms": 0.5, "formation_energy_eV_per_atom": -1.233, "structure_is_by_analogy": true}, {"formula": "Rb3PtO2", "space_group": "Pnnm", "share_of_atoms": 0.25, "formation_energy_eV_per_atom": -1.064, "structure_is_from": "OQMD"}, {"formula": "Rb2PtO2", "space_group": "I4/mmm", "share_of_atoms": 0.208, "formation_energy_eV_per_atom": -1.17, "structure_is_by_analogy": true}, {"formula": "RbPt2", "space_group": "Cmce", "share_of_atoms": 0.042, "formation_energy_eV_per_atom": -0.23, "structure_is_by_analogy": true}], "energy_above_that_mixture_meV_per_atom": -15}, "structure": {"cell": {"a": 5.523, "c": 9.242}, "sites": [["Rb", "1a", 0, 0, 0], ["Rb", "4i", 0, 0.5, 0.2617], ["Pt", "1b", 0, 0, 0.5], ["O", "2g", 0, 0, 0.2913], ["Se", "1c", 0.5, 0.5, 0]], "relaxed_in": "r²SCAN+rVV10", "before_relaxation": {"source": "a calculated one from the Alexandria database", "space_group": "P4/mmm", "cell": {"a": 5.661, "c": 9.391}, "sites": [["Rb", "1a", 0, 0, 0], ["Rb", "4i", 0, 0.5, 0.2627], ["Pt", "1b", 0, 0, 0.5], ["O", "2g", 0, 0, 0.2918], ["Se", "1c", 0.5, 0.5, 0]]}}, "notes_on_the_results": {"notes": ["The relaxed crystal is itself among the listed phases, one from Alexandria.", "In its magnetic order, a distortion strains the crystal by up to 0.3% and shifts atoms by up to 0.05 Å, which is averaged out in the structure that is given.", "Spin–orbit coupling changes the gap by at most a third, and on average narrows the direct gaps by under a third of the least one, so the bands are taken not to be inverted by it."], "on_the_method": {"known_error": "On compounds with a large volume per atom in our tests, it missed measured formation enthalpies by 0.06 eV per atom and volumes by 1.7% on average. Its competing phases and elements may have used any of our builds. Put on one zero, their energies agreed within 0.13 meV per atom in nine of ten, but about one magnetic run in fifty ended in another state."}}, "run_times": {"relaxation_and_ground_state": ["The learned potential PET-MAD, first guess at the structure, which DFT may not use (9 atoms): 13 s on 4 vCPUs (Intel Xeon).", "r²SCAN+rVV10 single point, 4 runs (9 atoms): from 16 s (36 k-points, spin-polarised) to 27 s (128 k-points, spin-polarised, light settings) on 4 vCPUs (Intel Xeon), summing to 85 s.", "r²SCAN+rVV10 single point, 11 runs (spin-polarised): from 5 s (18 atoms, 75 k-points, light settings) to 79 s (36 atoms, 32 k-points, light settings) on 16 vCPUs, summing to 4.3 min.", "r²SCAN+rVV10 relaxation, 3 runs (spin-polarised, 5 steps): from 20 s (9 atoms, 128 k-points) to 66 s (36 atoms, 16 k-points) on 16 vCPUs (Intel Xeon), summing to 1.9 min.", "r²SCAN+rVV10 single point with band energies, 3 runs (18 atoms, spin-polarised): from 17 s (64 k-points, bands at 63 k-points) to 28 s (64 k-points, bands at 25 k-points) on 16 vCPUs, summing to 63 s.", "r²SCAN+rVV10+SOC single point with band energies, 2 runs (18 atoms, 24 k-points): 22 s (with a search for the band edges over many further k-points) and 51 s (bands at 12 k-points) on 16 vCPUs.", "Together these used 2.4 vCPU-hours."]}}